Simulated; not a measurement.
{"formula": "BaYAgTe3", "space_group": "Cmcm", "property": "large polarons", "method": {"name": "r²SCAN+rVV10, by Fröhlich's model and Feynman's solution of it, from the band masses, the Born charges and the vibrations at Γ, with the response to a field in r²SCAN", "program": "dft", "known_error": "In our tests on six simple semiconductors and halides, the electrons' coupling lay within 20% of the value that follows from measurements in five (listed by Devreese, arXiv:cond-mat/0004497) and was half of it in CuCl (whose measured phonon we took from memory), and holes, edges of d or f bands and compounds of Pb, Bi or Po weren't tested."}, "notes": ["Spin–orbit coupling is left out. Where the edge is made of the p, d or f levels of Te, it can change a mass severalfold, and the other values change with the mass.", "Masses are in electron masses, at the polar phonons' energy from each band edge, and α is the Fröhlich coupling. The model leaves out short-range forces, which can trap a carrier whatever its α.", "Here k is in the reciprocal vectors of the cell that is given.", "The remaining notes are on the crystal's structure and ground state.", "r²SCAN+rVV10 puts Cu's and Ag's filled d levels too high, so such a compound's gap is typically 0.6 to 1.1 eV too narrow, and can close.", "With spin–orbit coupling a gap in r²SCAN+rVV10 is usually too narrow, so it needn't be nearer the real one than the gap without."], "caution": "Some of these results are doubtful; see the notes after them.", "structure": {"cell": {"a": 4.505, "b": 14.955, "c": 11.417}, "sites": [["Ag", "4c", 0, 0.4683, 0.25], ["Ba", "4c", 0, 0.7551, 0.25], ["Y", "4a", 0, 0, 0], ["Te", "4c", 0, 0.0797, 0.25], ["Te", "8f", 0, 0.3608, 0.0509]], "relaxed_in": "r²SCAN+rVV10", "starting_structure": "a measured one from the Crystallography Open Database"}, "values": {"electron_frohlich_coupling": 1.36, "electron_polaron_binding_meV": 26, "electron_polaron_mass_m_e": 0.77, "hole_frohlich_coupling": 1.07, "hole_polaron_binding_meV": 20, "hole_polaron_mass_m_e": 0.43, "mean_longitudinal_polar_phonon_meV": 19}, "ground_state": {"method": "r²SCAN+rVV10", "program": "dft", "energy_above_hull_meV_per_atom": 0, "magnetic_order": "none"}, "notes_on_the_results": {"notes": ["ε∞ is 7.88 and ε₀ is 15.5, and 1/ε∞ − 1/ε₀, as a mean over directions, is 0.0622. The longitudinal polar modes that screen most lie between 12 and 22 meV.", "Electrons, at the zone-boundary point k = (0, 1, 0): the conductivity mass is 0.58, and α uses ⟨√m⟩² = 0.64. Summed over the polar modes, α is 1.36, and with a mean phonon of 19 meV the length √(ħ/2mω) is 18.0 Å. The polaron is bound by 25.7 meV, and its mass is 0.77. With the band's anisotropy, the coupling is taken to add to the polaron's mass as α = 1.50 would in a round band. By direction and band, the masses run from about 0.33 to 0.99 or more, so one mass stands for them only roughly.", "Holes, at Γ: the conductivity mass is 0.34, and α uses ⟨√m⟩² = 0.40. Summed over the polar modes, α is 1.07, and with a mean phonon of 19 meV the length √(ħ/2mω) is 22.8 Å. The polaron is bound by 20.2 meV, and its mass is 0.43. With the band's anisotropy, the coupling is taken to add to the polaron's mass as α = 1.29 would in a round band. By direction and band, the masses run from about 0.16 to 0.71 or more, so one mass stands for them only roughly.", "With so narrow a calculated gap, ε∞ and a light band's mass can be far off, and the polarons' values with them."]}, "run_times": {"this_property": ["r²SCAN+rVV10 finite-difference Γ-point phonons with their ground state (12 atoms, 81 k-points): 96 s on 16 vCPUs (AMD EPYC).", "r²SCAN DFPT permittivity and Born charges with their ground state (12 atoms, 81 k-points, 81-point k-mesh for the density and further k-points of its own for the field's response): 52 s on 16 vCPUs (AMD EPYC).", "r²SCAN+rVV10 single point with band energies, 2 runs (12 atoms, 24 k-points, bands at 56 k-points): 12 s each on 16 vCPUs (AMD EPYC).", "Together these used 46 vCPU-minutes."]}}